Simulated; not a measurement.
{"step": "(Cp)* + O* → cyclo[CCHCHCHCH]* + OH*", "abbreviations": {"Cp": "cyclopentadienyl, C5H5"}, "face": "Pt(111)", "about": "Part of a network of reactions for the thermal atomic layer deposition of Pt on itself. The slab was cut from the crystal at rev-vdW-DF2's lattice (a = 3.954 Å), and is 6.8 Å thick, with its lowest 50% of atoms held. In rev-vdW-DF2's tests of this slab with Cl, CO and an adatom, a finer k-mesh than the energies' moved an energy of adsorption by up to 0.02 eV (1.5%), a wider cell (where the site was the same) by 0.03 eV (1.7%), and more held layers by 0.04 eV (2.7%), where the percentages are of those energies' mean size.", "method": "Plane-wave PAW DFT in our DFT code. rev-vdW-DF2 made the structures and vibrations, from starts that learned potentials proposed, and r²SCAN+rVV10, optB88-vdW and RPBE are single points on those structures. optB88-vdW is close kin to rev-vdW-DF2, so their agreement shows little, and RPBE has no dispersion, so it binds large fragments too weakly. A star marks what is adsorbed. Each fragment is alone in its cell on a clean face, where a film that grows is crowded and rough. Energies are electronic, with no zero-point energy unless they say so. The slab is Pt76, with its lowest 38 atoms held, in a cell of 1.29 nm² by 22.5 Å, with a dipole correction. Its k-mesh is 2×2 shifted for structures and 3×3 shifted for energies, which are extrapolated from a Gaussian smearing of 0.2 eV. Each energy had a search for lower electronic states. rev-vdW-DF2's also tested for a magnet, and the other methods have spin only where it found one. Wavenumbers are with the slab held still, so by the reduced mass the stretch of a bond to one of its atoms is too low, by up to about half where that atom is much the lighter. Reactants and products are each at their lowest found, and apart, from runs that aren't among those timed here. Atoms count as bonded within 1.22 times the sum of their covalent radii plus 0.1 Å, and hollows of different stacking aren't told apart.", "search": "The learned potential PET-MAD began 18 scans and 40 guesses with the bonds half made, and refined the lowest, which it also tried at 24 other places. Another learned potential climbed from 32 copies of the lowest tops. DFT tried 3 of the lowest paths, and a lower one may exist. Moves between sites and conformers are taken to be faster than the step. One calculator jumped between all these structures, which is the likely cause of any warning on its trajectory's energy.", "known_errors": ["Against 15 barriers of small molecules on Ru, Rh, Ir and NiAl, derived from measurements (three are those of functionals that match molecular beams, one of them RPBE), the mean absolute error was 0.41 eV (46% of the mean size) in rev-vdW-DF2, 0.50 (55%) in r²SCAN+rVV10, 0.35 (39%) in optB88-vdW and 0.16 (18%) in RPBE. On average rev-vdW-DF2 put the 7 from the gas 0.56 eV (77%) too low, the 5 splittings on the surface 0.29 eV (31%) too low and the 3 recombinations 0.28 eV (22%) too high. In rev-vdW-DF2, 29 differences between them of over 0.2 eV (0.87 on average) were 58% off, and 86% had the right sign. So rev-vdW-DF2 missed our pass mark (0.2 eV and 25%, with differences under 50% off and 85% right in sign). RPBE met it. Trends between faces are barely tested. No measured case had a halogen, a precursor or a large ligand, or was on Mo or a silicide.", "A random 162 steps were searched again on PET-MAD alone, about three times as hard and from another seed. In rev-vdW-DF2 its top was over 0.1 eV lower (about 14% of a typical barrier) in 24, and that much higher in 11. Only 10 of the lower ones were converged saddles that lead to the products, and those were at most 0.5 eV lower.", "As a test of the program alone, VASP made r²SCAN+rVV10 single points on the same structures for 1099 steps of smaller fragments without spin. Its barriers differed from our DFT code's by a mean 0.004 eV (0.6% of their mean size), and by at most 0.03."], "outcome": "The top is a saddle that was converged on DFT's forces, with a negative curvature along its mode. DFT relaxations from its two sides gave the structures before and after it. Those could stop at 0.05 eV/Å, so either may be a shelf and no true minimum.", "top_above_the_reactants_eV": {"rev-vdW-DF2": 1.66, "r²SCAN+rVV10": 1.81, "optB88-vdW": 1.7, "RPBE": 1.68, "range": "0.15 eV, 9% of their mean size (0.15 eV without RPBE)"}, "reaction_energy_eV": {"rev-vdW-DF2": 0.8, "r²SCAN+rVV10": 0.8, "optB88-vdW": 0.85, "RPBE": 0.78, "range": "0.07 eV, 9% of their mean size (0.05 eV without RPBE)", "signs": "agree"}, "rates": {"about": "By transition-state theory, at kT/h over the highest in free energy of the top and the two sides, with no tunnelling, diffusion or count of equivalent paths. Where two fragments meet, a constant is per site, and is to be multiplied by both coverages. The adsorbate's atoms vibrate harmonically on a rigid slab, with imaginary modes and those under 50 cm⁻¹ raised to that, which understates the entropy of what is loosely bound.", "°C": [200, 300, 400], "forward": {"rev-vdW-DF2_zero_point_change_to_the_top_eV": -0.16, "rev-vdW-DF2_prefactor_over_the_top_at_300_°C_per_s": "1.4e+13", "log10_rate_constant_per_s": {"rev-vdW-DF2": [-2.9, -0.1, 1.9], "r²SCAN+rVV10": [-4.5, -1.4, 0.8], "optB88-vdW": [-3.3, -0.4, 1.7], "RPBE": [-3.1, -0.2, 1.9], "range": [1.6, 1.3, 1.1], "range_without_RPBE": [1.6, 1.3, 1.1]}}, "backward": {"rev-vdW-DF2_zero_point_change_to_the_top_eV": -0.13, "rev-vdW-DF2_prefactor_over_the_top_at_300_°C_per_s": "5.1e+12", "log10_rate_constant_per_s": {"rev-vdW-DF2": [4.9, 6.3, 7.3], "r²SCAN+rVV10": [3.4, 5.0, 6.2], "optB88-vdW": [5.0, 6.4, 7.4], "RPBE": [4.5, 6.0, 7.0], "range": [1.6, 1.4, 1.2], "range_without_RPBE": [1.6, 1.4, 1.2]}}}, "in_rev-vdW-DF2": {"apart": {"(Cp)*": "C to 1 Pt (×5)", "O*": "O to 3 Pt", "cyclo[CCHCHCHCH]*": "C to 2 Pt; C to 1 Pt (×4)", "OH*": "O to 2 Pt"}, "along_the_path": {"before": {"eV_against_the_top_on_the_structures_mesh": -1.49, "parting_C7–H8_Å": 1.1, "forming_H8–O11_Å": 2.51, "bonded": "C to 1 Pt (×5); O to 3 Pt"}, "top": {"eV_against_the_top_on_the_structures_mesh": 0.0, "parting_C7–H8_Å": 1.47, "forming_H8–O11_Å": 1.24, "bonded": "C to 1 Pt (×5); O to 2 Pt"}, "after": {"eV_against_the_top_on_the_structures_mesh": -0.68, "parting_C7–H8_Å": 2.66, "forming_H8–O11_Å": 0.98, "bonded": "C to 1 Pt (×4); C to 2 Pt; O to 2 Pt"}}, "at_the_top": {"bonds_to_the_slab_Å": {"C1–Pt(s)": [2.2], "C3–Pt(s)": [2.19], "C5–Pt(s)": [2.28], "C7–Pt(s)": [2.17], "C9–Pt(s)": [2.07], "O11–Pt(s)": [2.06, 2.12]}, "own_bonds_Å": {"C1–C3": 1.48, "C3–C5": 1.44, "C5–C7": 1.46, "C1–C9": 1.51, "C7–C9": 1.5, "H8–O11": 1.24}, "bader_charge_e": -0.52, "bader_charges_e": {"C1": -0.05, "C3": -0.05, "C5": -0.05, "C7": -0.23, "C9": -0.07, "O11": -0.82}, "work_function_eV": {"clean": 5.95, "with_it": 5.25}, "d_band_centre_of_the_bonded_atoms_when_clean_eV": -2.18, "largest_move_of_a_slab_atom_Å": 0.29, "wavenumbers_cm-1": "1527i 141 160 200 297 324 360 383 415 450 568 643 737 771 832 847 875 901 912 934 980 1028 1096 1180 1212 1242 1305 1314 1338 3012 3021 3083 3097", "structure_Å": "C1 0.00 0.00 2.10; H2 0.03 0.85 2.80; C3 1.01 -1.07 2.24; H4 2.00 -0.89 2.67; C5 0.37 -2.35 2.16; H6 0.85 -3.29 2.44; C7 -1.06 -2.22 1.89; H8 -2.28 -3.02 1.89; C9 -1.30 -0.74 1.92; H10 -2.18 -0.37 2.46; O11 -3.40 -3.43 1.56; Pt(s) 0.56 1.05 0.25; Pt(s) 1.17 -1.69 0.14; Pt(s) -1.13 -3.24 -0.03; Pt(s) -1.72 -0.47 -0.09; Pt(s) -3.54 -4.99 0.14; Pt(s) -3.97 -2.15 0.05"}}, "run_times": ["a search for a fragment's poses with the learned potential PET-MAD (86 atoms): 462 s on 16 vCPUs (AMD EPYC).", "a search for a step's saddles with the learned potential PET-MAD (87 atoms): 1,208 s on 16 vCPUs (Intel Xeon).", "rev-vdW-DF2 search for a saddle and its ends in our DFT code, with the learned potential PET-MAD choosing the steps (87 atoms): 2,125 s on 16 vCPUs (Intel Xeon).", "rev-vdW-DF2 relaxation of a slab in our DFT code (76 atoms): 85 s on 16 vCPUs (Intel Xeon).", "rev-vdW-DF2 single point on a slab in our DFT code, with a search for lower electronic states, 3 runs (76 to 87 atoms): 46 to 1,567 s each on 16 vCPUs (AMD EPYC, Intel Xeon).", "r²SCAN+rVV10 single point on a slab in our DFT code, with a search for lower electronic states, 2 runs (76 to 87 atoms): 208 to 306 s each on 16 vCPUs (AMD EPYC).", "optB88-vdW single point on a slab in our DFT code, with a search for lower electronic states, 2 runs (76 to 87 atoms): 71 to 137 s each on 16 vCPUs (AMD EPYC, Intel Xeon).", "RPBE single point on a slab in our DFT code, with a search for lower electronic states, 2 runs (76 to 87 atoms): 78 to 104 s each on 16 vCPUs (AMD EPYC).", "searches for saddles and their ends with a learned potential, and not DFT (87 atoms): 21 s on one shared H100.", "rev-vdW-DF2 force constants of an adsorbate by finite differences in our DFT code, 2 runs (87 atoms): 670 to 1,029 s each on 16 vCPUs (AMD EPYC)."]}